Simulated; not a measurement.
{"formula": "V2CAs", "space_group": "P6_3/mmc", "property": "vacancy", "of": {"defect": "C vacancy", "charge": 0}, "method": {"name": "r²SCAN supercell, relaxed in a fixed cell", "program": "dft", "known_error": "In 25 pure metals the vacancy's energy was 0.3 eV from the measured one on average and up to 1.1 eV off; no alloy or metallic compound was checked, and of magnetic compounds only two oxides, whose O vacancies were 0.3 and 0.9 eV too high."}, "notes": ["It is in a supercell of 72 atoms that repeats every 9.3 Å."], "caution": "Some of these results are doubtful; see the notes after them.", "structure": {"cell": {"a": 3.11, "c": 11.243}, "sites": [["V", "4f", "1/3", "2/3", 0.5915], ["C", "2a", 0, 0, 0], ["As", "2c", "1/3", "2/3", 0.25]], "relaxed_in": "r²SCAN", "starting_structure": "a calculated one from the Materials Project"}, "values": {"formation_energy_with_its_atom_put_in_its_element_eV": 1.94, "the_same_with_no_atom_moved_eV": 2.02, "element_as": "graphite (space group P6_3/mmc)", "change_of_net_moment_muB": 0.0}, "ground_state": {"method": "r²SCAN", "program": "dft", "energy_above_hull_meV_per_atom": 12, "magnetic_order": "none"}, "notes_on_the_results": {"notes": ["Relaxing moves the nearest atoms: 6 V by 0.05 Å outwards.", "A learned potential (PET-OMat) gave DFT its first guess, and found no other low minimum by pushing the atoms around this vacancy.", "The crystal lies above a mixture that has elemental C, so C's chemical potential in it may be above the element's, which would raise the energy by as much."]}, "run_times": {"this_property": ["The learned potential PET-OMat, relaxations of a supercell with a vacancy (71 atoms, 1 defect position): 21 s on 16 vCPUs (Intel Xeon).", "r²SCAN relaxation in a fixed cell, 2 runs (3×3×3 k-mesh): 25 s (71 atoms, 4 steps) and 33 s (72 atoms, 5 steps) on 16 vCPUs (AMD EPYC).", "r²SCAN single point, 3 runs (71 atoms): from 35 s (3×3×3 k-mesh, spin-polarised) to 90 s (245 k-points) on 16 vCPUs (AMD EPYC), summing to 3.2 min.", "r²SCAN single point, 3 runs: from 5 s (8 atoms, 243 k-points) to 37 s (71 atoms, 3×3×3 k-mesh) on 4 vCPUs, summing to 49 s.", "Together these used 76 vCPU-minutes.", "Its runs, timed or not, include those on the perfect crystal, but not any shared ones behind its element's energy."]}}